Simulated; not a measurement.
{"formula": "Lu2In", "space_group": "P6_3/mmc", "property": "plasma frequency and Fermi velocity", "method": {"name": "r²SCAN", "program": "The DFT code and BoltzTraP2 26.3.1", "known_error": "In our tests on 28 metals, its plasma frequencies missed the measured ones by 13% in the median and were mostly too high, most of all in the magnets Fe and FeSn, at 1.7 and 2.6 times the measured."}, "notes": ["BoltzTraP2 interpolated the bands from 715 irreducible k-points. The sums over the Fermi surface are at 300 K, without spin–orbit coupling. The plasma frequency is Drude's, unscreened. All electrons are taken to have one mean free path λ, which isn't calculated. Correlations that make electrons heavier are left out.", "These are the figures of the magnetic order that is given, and can change much with that order."], "caution": "The crystal's structure or ground state is in some doubt; see the notes after the results.", "values": {"plasma_frequency_eV": 3.5, "rms_fermi_velocity_1e5_m_per_s": 3.63, "resistivity_times_mean_free_path_1e-16_ohm_m2": 16.2, "lowest_plasma_frequency_eV": 3.04, "highest_plasma_frequency_eV": 4.28, "resistivity_times_mean_free_path_along_best_axis_1e-16_ohm_m2": 10.9, "resistivity_times_mean_free_path_along_worst_axis_1e-16_ohm_m2": 21.5, "spin_polarisation_of_current_percent": 11}, "structure": {"cell": {"a": 5.237, "c": 6.556}, "sites": [["Lu", "2a", 0, 0, 0], ["Lu", "2c", "1/3", "2/3", 0.25], ["In", "2d", "1/3", "2/3", 0.75]], "relaxed_in": "r²SCAN", "starting_structure": "a calculated one from the Materials Project"}, "ground_state": {"method": "r²SCAN", "program": "dft", "energy_above_hull_meV_per_atom": 0, "magnetic_order": "ferromagnetic", "kind_of_order_is_decided_in_this_method": false}, "notes_on_the_results": {"notes": ["The plasma frequency is 3.04 eV in the ab plane and 4.28 along c, with a root mean square of 3.50.", "The resistivity times λ is 21.5 × 10⁻¹⁶ Ω m² in the ab plane and 10.9 along c, with a harmonic mean of 16.2.", "The mean plasma frequency is 2.61 eV for the majority spin and 2.34 eV for the minority spin, which add in squares. In these sums the two spins have 0.63 and 0.29 states per eV and atom, with root-mean-square velocities of 3.27 and 4.32 × 10⁵ m/s. With one relaxation time, the current's spin polarisation is 11%, in favour of the majority spin.", "The remaining notes are on the crystal's structure and ground state.", "The magnetic order is undecided, since the lowest states are too close to rank with confidence. DFT often gives a metal weak moments that the real one lacks, so this one's may not be real."]}, "run_times": {"this_property": ["r²SCAN single point with band energies (6 atoms, 800 k-points, bands at 48 k-points, spin-polarised): 53 s on 4 vCPUs (AMD EPYC).", "r²SCAN single point with band energies, 7 runs (6 atoms, 800 k-points, spin-polarised): from 22 s (bands at 126 k-points) to 29 s (bands at 320 k-points) on 16 vCPUs (AMD EPYC), summing to 3.0 min.", "BoltzTraP2, band interpolation and Boltzmann transport, 4 runs (6 atoms): from 7 s (9 bands, 48 irreducible k-points) to 14 s (10 bands, 715 irreducible k-points) on 4 vCPUs (AMD EPYC), summing to 39 s.", "Together these used 55 vCPU-minutes."]}}